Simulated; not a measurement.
{"formula": "TlUO3Cl", "space_group": "P2_1/m", "property": "electric field gradients and quadrupole couplings", "method": {"name": "r²SCAN+rVV10", "program": "dft", "known_error": "In our tests on 74 crystals, 83 quadrupole couplings of various elements lay typically 10% from the measured ones, and within 25% four times in five, though small ones can be far off."}, "notes": ["The gradients are for atoms at rest. Vzz is the tensor's principal value of largest size. A coupling is the size of eQVzz/h, for the isotope's tabulated quadrupole moment Q (Stone, IAEA, INDC(NDS)-0833, 2021). A site's number counts its element's sites in the structure's order. The gradients are calculated with harder PAW data than usual, which can change the gradients at elements other than U by about a tenth.", "Spin–orbit coupling is left out, which can move the gradients at and beside Tl and U. In our tests it moved some heavy elements' by next to nothing, and Bi's in Bi₂Se₃ by over half.", "The remaining notes are on the crystal's structure and ground state.", "Where empty 5f levels set the gap, that in r²SCAN+rVV10 can be far narrower than a hybrid functional's, and we haven't tested it against measurement.", "With spin–orbit coupling a gap in r²SCAN+rVV10 is usually too narrow, so it needn't be nearer the real one than the gap without."], "caution": "Some of these results are doubtful; see the notes after them.", "structure": {"cell": {"a": 7.295, "b": 4.083, "c": 8.34, "beta": 104.4}, "sites": [["Tl", "2e", 0.1439, 0.25, 0.2434], ["U", "2e", 0.3765, 0.25, 0.8196], ["O", "2e", 0.1547, 0.25, 0.8859], ["O", "2e", 0.5531, 0.25, 0.0867], ["O", "2e", 0.588, 0.25, 0.7411], ["Cl", "2e", 0.7911, 0.25, 0.4274]], "relaxed_in": "r²SCAN+rVV10", "starting_structure": "a calculated one, made by putting other elements into a structure from the Materials Project or the Crystallography Open Database and relaxing it with the learned potential PET-OMat"}, "values": {"sites": {"Tl": {"Vzz_1e21_V_per_m2": 3.49, "asymmetry": 0.44}, "U": {"Vzz_1e21_V_per_m2": 59.4, "asymmetry": 0.93, "Vzz_axis": "towards a neighbouring O"}, "O1": {"Vzz_1e21_V_per_m2": 1.28, "asymmetry": 0.44, "isotope": "17O", "quadrupole_coupling_size_MHz": 0.793, "highest_NQR_line_MHz": 0.23}, "O2": {"Vzz_1e21_V_per_m2": -3.14, "asymmetry": 0.15, "isotope": "17O", "quadrupole_coupling_size_MHz": 1.94, "highest_NQR_line_MHz": 0.58}, "O3": {"Vzz_1e21_V_per_m2": 1.24, "asymmetry": 0.08, "isotope": "17O", "quadrupole_coupling_size_MHz": 0.768, "highest_NQR_line_MHz": 0.23}, "Cl": {"Vzz_1e21_V_per_m2": -5.52, "asymmetry": 0.31, "isotope": "35Cl", "quadrupole_coupling_size_MHz": 10.9, "highest_NQR_line_MHz": 5.53}}}, "ground_state": {"method": "r²SCAN+rVV10", "program": "dft", "energy_above_hull_meV_per_atom": 14, "magnetic_order": "none"}, "notes_on_the_results": {"notes": ["Where the asymmetry is near 1, Vzz's sign and axis say little."]}, "run_times": {"this_property": ["r²SCAN+rVV10 single point with electric field gradients (12 atoms, 168 k-points, 800 eV cutoff): 25 s on 16 vCPUs (AMD EPYC)."]}}